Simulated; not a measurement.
{"material": "amorphous SiO₂/largely crystalline HfO₂ with an oxide layer of 50% La and 50% Sr", "family": "dipole layers between amorphous silica and largely crystalline hafnia", "design": {"dopant": "La", "codopant": "Sr", "share": 50}, "added_cations_1e14_per_cm2": {"La": 3.63, "Sr": 3.63}, "method": "Learned potentials made this structure. NEP89 quenched the two films, and PET-MAD relaxed them, and then, with every mass set to 25 u, melted the middle of the stack at 5000 K, held it at 3200 K for 4.5 ps, cooled it to 1400 K in 9 ps and then to 100 K, and relaxed it. r²SCAN at 500 eV (PAW, Γ point, dipole correction) then relaxed it for up to 12 steps, towards 0.12 eV/Å. Atoms tagged 0 stayed where the potentials put them, and those tagged 2 moved as one body. The undoped stacks' and crystalline oxides' values were calculated beforehand in the DFT code, with the same PAW files. A threshold shift is the vacuum step of a blank, which is the same stack with a layer of HfO₂, less this stack's.", "check_against_measurements": "This method missed its check: for six elements, differences between mean shifts were 0.32 V off, where 0.25 was allowed and predicting no change gives 0.44. That supports a large change's direction, and not its size. The other quantities are unchecked. Measured with Sr alone, in other stacks: the most negative of five caps of unknown dose (Kirsch et al., Applied Physics Letters, 2008), whose shifts were 0.25 to 0.6 V in size (Sivasubramani et al., VLSI Symposium 2007).", "limits": "There is no silicon channel, gate metal or fixed charge, and the layer was put at the interface by hand. The potentials have no explicit long-range electrostatics. PET-MAD's energies favour large dipoles more than r²SCAN's do, so it probably exaggerates differences between layers. The slab's free faces can set its gap. The melt's height is fixed by an assumed volume for each oxide, which the added thickness mostly repeats.", "note": "This is one small glass. Its step scatters from glass to glass by 0.6 to 1.2 V, depending on the layer, so only the mean of many is a prediction. A state's shares are as the DFT code divides it among the atoms, and another division would give other shares.", "zero_of_the_shifts": "The blank only adds HfO₂ to HfO₂, which should shift nothing, yet its vacuum step lies 0.26 ± 0.05 V from that of the stack with no layer, for an unknown cause. So the zero of these shifts is unsure by about that much, and those from the blank were mostly more negative than the measured ones.", "threshold_shift_of_all_cells_V": {"mean": -0.976, "standard_error": 0.083, "cells": 127, "mean_from_the_stack_with_no_layer": -0.716}, "r2SCAN": {"vacuum_step_hafnia_less_silica_eV": -0.304, "slab_gap_eV": 4.043, "highest_filled_state_shares": {"O": 0.95, "Si": 0.0, "Hf": 0.05, "La": 0.0, "Sr": 0.0}, "lowest_empty_state_shares": {"O": 0.55, "Si": 0.07, "Hf": 0.07, "La": 0.13, "Sr": 0.18}, "threshold_shift_V": -1.113, "largest_force_left_eV_per_angstrom": 0.854, "dopants": {"La": {"effective_coordination_number": 5.64, "oxygen_bond_angstrom": 2.421, "share_of_its_oxygens_on_Si": 0.39, "share_of_its_oxygens_on_Hf": 0.5}, "Sr": {"effective_coordination_number": 5.22, "oxygen_bond_angstrom": 2.522, "share_of_its_oxygens_on_Si": 0.58, "share_of_its_oxygens_on_Hf": 0.37}}, "Si_O_Si_bridges": 44, "oxygens_on_one_Si": 8, "O_O_bonds": 0}, "structure_from_the_learned_potentials": {"cell_angstrom": [10.5, 10.5, 30.0], "elements": "O O O O O O Si O O O O O Si Si O O Si O O Si O O Si Si O O O Si O Si Si O O O O O Si O O O Si O O Si Si Si O Si Si Si Si Si O O Si Si O O O O O Si O O Si O O O O O O O Hf O Hf Hf O Hf Hf Hf O Hf O O O O O O O Hf Hf O Hf Hf O O O O Hf O O O Hf O O O O Hf O O O O O Hf O O O Hf Hf Hf O Hf O O O Hf Hf O O O O O O O O O O Hf Hf O O O Hf O O La O La O O Sr O O Sr Sr O O La O La O Sr", "tags": "110111010000111101000011111101010110011010100010111110011111100110000001211121212222122121212111212211212112111221112111122221221122122221211122111111111111111111", "positions_angstrom": [[1.82, 5.348, 10.949], [2.101, 10.426, 13.011], [5.738, 10.232, 6.604], [4.36, 6.451, 14.214], [5.893, 4.457, 13.266], [2.57, 2.342, 14.445], [6.43, 6.566, 7.832], [10.318, 6.033, 11.991], [1.25, 0.537, 7.717], [0.655, 1.933, 5.596], [3.642, 8.702, 7.042], [6.142, 5.999, 9.354], [8.66, 1.735, 13.811], [5.213, 6.982, 10.285], [10.065, 1.276, 9.368], [4.915, 0.38, 11.005], [0.728, 7.141, 8.233], [2.321, 1.718, 9.809], [9.621, 7.134, 5.686], [8.644, 1.46, 8.571], [10.139, 5.967, 7.99], [3.02, 0.403, 5.924], [4.586, 5.449, 13.005], [9.092, 9.926, 12.022], [6.256, 9.298, 12.979], [9.307, 0.245, 13.433], [0.046, 9.885, 11.324], [7.412, 5.078, 13.017], [0.461, 9.756, 5.491], [6.175, 9.781, 11.391], [0.999, 1.764, 8.754], [4.711, 6.194, 11.574], [2.16, 6.698, 7.581], [0.805, 7.472, 9.8], [8.696, 2.361, 12.293], [4.944, 6.432, 7.118], [1.363, 0.512, 6.1], [7.924, 2.529, 9.646], [7.716, 10.393, 11.186], [7.773, 0.113, 8.345], [3.473, 0.475, 9.967], [8.379, 9.39, 6.174], [7.796, 4.59, 11.508], [7.14, 9.61, 7.232], [4.124, 10.233, 6.981], [3.674, 7.267, 7.753], [0.898, 3.7, 12.898], [10.28, 2.947, 6.581], [1.072, 6.807, 11.224], [7.453, 8.211, 13.493], [1.604, 9.555, 11.79], [8.572, 3.259, 10.961], [8.251, 4.712, 14.319], [0.056, 8.493, 7.638], [9.87, 8.713, 6.185], [2.258, 3.781, 13.802], [8.744, 8.438, 12.528], [1.697, 7.949, 12.161], [2.076, 4.816, 15.015], [7.03, 6.679, 13.085], [10.098, 3.736, 10.592], [9.252, 5.818, 6.634], [8.962, 2.128, 7.119], [5.953, 8.402, 10.589], [0.515, 4.58, 11.602], [9.746, 4.379, 5.99], [3.961, 7.389, 9.348], [6.796, 8.162, 7.895], [7.65, 5.815, 7.04], [4.055, 0.388, 8.475], [0.745, 3.134, 7.897], [2.588, 9.75, 10.498], [5.1, 6.701, 22.979], [1.659, 1.729, 20.738], [5.147, 0.414, 19.281], [8.516, 5.66, 19.045], [5.099, 2.817, 24.452], [6.809, 8.278, 20.367], [3.35, 4.113, 24.082], [1.703, 0.612, 18.936], [1.6, 2.818, 24.454], [6.851, 9.364, 24.08], [10.35, 0.334, 22.694], [6.85, 2.863, 22.498], [6.845, 9.753, 18.843], [5.102, 8.069, 24.45], [5.1, 0.009, 24.504], [3.506, 1.868, 18.895], [3.348, 2.862, 22.497], [1.476, 5.752, 19.117], [3.35, 9.363, 24.08], [8.553, 4.209, 20.551], [6.848, 4.113, 24.082], [10.322, 3.112, 20.356], [5.084, 9.492, 20.68], [10.319, 4.442, 18.746], [3.35, 0.335, 22.69], [8.545, 1.712, 20.875], [8.598, 6.699, 22.98], [10.353, 8.114, 22.493], [1.513, 9.51, 20.311], [8.587, 9.498, 20.73], [10.35, 9.361, 24.081], [8.676, 5.902, 17.006], [3.351, 5.586, 22.693], [1.578, 7.013, 20.811], [5.182, 1.696, 20.848], [1.599, 6.699, 22.978], [1.516, 4.268, 20.653], [10.213, 7.033, 18.962], [3.173, 4.52, 18.831], [8.6, 8.068, 24.451], [8.599, 0.01, 24.509], [6.824, 3.13, 20.334], [6.926, 1.732, 18.78], [1.17, 8.728, 15.73], [10.351, 2.861, 22.5], [8.571, 0.41, 19.312], [10.305, 8.4, 20.399], [3.284, 3.2, 20.433], [1.736, 1.207, 17.024], [5.101, 1.45, 22.979], [3.351, 8.112, 22.495], [1.6, 5.259, 24.505], [5.099, 5.259, 24.506], [5.036, 5.716, 18.985], [1.6, 1.449, 22.981], [8.601, 2.818, 24.454], [4.696, 5.629, 16.997], [6.82, 4.42, 18.643], [8.596, 5.259, 24.508], [6.848, 5.585, 22.692], [5.081, 4.237, 20.495], [6.853, 8.114, 22.494], [1.599, 8.068, 24.449], [6.852, 0.337, 22.692], [1.601, 0.009, 24.507], [3.307, 8.389, 20.318], [10.349, 4.113, 24.084], [3.278, 7.079, 18.795], [8.497, 6.947, 20.805], [10.011, 9.631, 18.534], [8.602, 1.451, 22.983], [10.348, 5.586, 22.694], [3.467, 9.851, 18.748], [2.918, 7.025, 16.02], [1.213, 6.134, 17.103], [3.24, 3.17, 16.778], [9.659, 2.215, 15.001], [3.509, 4.21, 12.861], [4.954, 1.921, 13.638], [5.049, 2.429, 16.004], [7.79, 8.272, 15.054], [6.619, 6.254, 15.779], [7.227, 2.804, 16.526], [5.061, 6.98, 20.77], [7.173, 1.666, 14.346], [1.016, 0.474, 14.962], [10.256, 1.643, 18.95], [9.83, 8.001, 16.762], [6.773, 6.972, 18.797], [10.239, 4.518, 15.77]]}, "structure_after_r2SCAN": {"cell_angstrom": [10.5, 10.5, 30.0], "elements": "O O O O O O Si O O O O O Si Si O O Si O O Si O O Si Si O O O Si O Si Si O O O O O Si O O O Si O O Si Si Si O Si Si Si Si Si O O Si Si O O O O O Si O O Si O O O O O O O Hf O Hf Hf O Hf Hf Hf O Hf O O O O O O O Hf Hf O Hf Hf O O O O Hf O O O Hf O O O O Hf O O O O O Hf O O O Hf Hf Hf O Hf O O O Hf Hf O O O O O O O O O O Hf Hf O O O Hf O O La O La O O Sr O O Sr Sr O O La O La O Sr", "tags": "110111010000111101000011111101010110011010100010111110011111100110000001211121212222122121212111212211212112111221112111122221221122122221211122111111111111111111", "positions_angstrom": [[1.554, 5.238, 10.746], [2.125, 10.238, 13.045], [5.738, 10.232, 6.604], [3.972, 6.688, 14.146], [5.5, 4.645, 13.509], [2.444, 2.27, 14.243], [6.43, 6.566, 7.832], [10.239, 6.031, 12.04], [1.25, 0.537, 7.717], [0.655, 1.933, 5.596], [3.642, 8.702, 7.042], [6.142, 5.999, 9.354], [8.233, 1.671, 13.739], [5.188, 6.947, 10.291], [10.061, 1.298, 9.379], [4.816, 0.309, 10.965], [0.728, 7.141, 8.233], [2.302, 1.72, 9.792], [9.621, 7.134, 5.686], [8.644, 1.46, 8.571], [10.139, 5.967, 7.99], [3.02, 0.403, 5.924], [4.252, 5.598, 13.026], [8.948, 9.846, 12.021], [6.06, 9.299, 12.897], [8.921, 0.171, 13.426], [-0.025, 9.83, 11.508], [7.03, 5.007, 13.05], [0.461, 9.756, 5.491], [6.098, 9.763, 11.3], [0.999, 1.764, 8.754], [4.584, 6.207, 11.563], [2.16, 6.698, 7.581], [0.736, 7.501, 9.793], [8.523, 2.291, 12.251], [4.944, 6.432, 7.118], [1.363, 0.512, 6.1], [7.789, 2.446, 9.606], [7.641, 10.331, 11.107], [7.773, 0.113, 8.345], [3.41, 0.454, 9.949], [8.379, 9.39, 6.174], [7.305, 4.406, 11.554], [7.14, 9.61, 7.232], [4.124, 10.233, 6.981], [3.674, 7.267, 7.753], [0.666, 3.525, 12.718], [10.28, 2.947, 6.581], [0.977, 6.731, 11.176], [7.22, 8.157, 13.41], [1.57, 9.445, 11.803], [8.259, 3.224, 10.969], [7.924, 4.583, 14.275], [0.056, 8.493, 7.638], [9.87, 8.713, 6.185], [1.971, 3.725, 13.701], [8.555, 8.362, 12.497], [1.69, 7.834, 12.098], [1.587, 4.623, 14.997], [6.827, 6.641, 12.988], [9.692, 3.871, 10.557], [9.252, 5.818, 6.634], [8.962, 2.128, 7.119], [5.953, 8.358, 10.544], [0.268, 4.541, 11.528], [9.746, 4.379, 5.99], [3.961, 7.389, 9.348], [6.796, 8.162, 7.895], [7.65, 5.815, 7.04], [4.055, 0.388, 8.475], [0.745, 3.134, 7.897], [2.462, 9.761, 10.467], [4.342, 6.723, 22.745], [0.875, 1.753, 20.515], [4.417, 0.446, 18.946], [7.797, 5.684, 18.865], [4.341, 2.839, 24.218], [6.064, 8.304, 20.117], [2.591, 4.135, 23.848], [0.931, 0.626, 18.729], [0.842, 2.84, 24.22], [6.093, 9.386, 23.846], [9.592, 0.356, 22.46], [6.091, 2.886, 22.264], [6.138, 9.756, 18.582], [4.344, 8.091, 24.216], [4.341, 0.032, 24.27], [2.734, 1.858, 18.737], [2.59, 2.884, 22.263], [0.768, 5.765, 18.931], [2.592, 9.386, 23.846], [7.836, 4.224, 20.351], [6.089, 4.135, 23.848], [9.586, 3.126, 20.14], [4.35, 9.519, 20.37], [9.623, 4.456, 18.54], [2.592, 0.358, 22.456], [7.819, 1.721, 20.648], [7.84, 6.722, 22.746], [9.595, 8.136, 22.26], [0.807, 9.543, 20.131], [7.851, 9.513, 20.492], [9.592, 9.383, 23.847], [8.058, 5.917, 16.865], [2.593, 5.608, 22.459], [0.889, 7.04, 20.578], [4.464, 1.69, 20.584], [0.841, 6.722, 22.744], [0.779, 4.3, 20.467], [9.512, 7.038, 18.812], [2.426, 4.509, 18.602], [7.842, 8.091, 24.217], [7.841, 0.032, 24.275], [6.107, 3.121, 20.121], [6.256, 1.749, 18.577], [0.691, 8.788, 15.549], [9.593, 2.883, 22.266], [7.848, 0.418, 19.086], [9.596, 8.449, 20.192], [2.531, 3.217, 20.225], [1.066, 1.334, 16.819], [4.343, 1.472, 22.745], [2.593, 8.135, 22.261], [0.841, 5.281, 24.271], [4.341, 5.282, 24.273], [4.329, 5.686, 18.789], [0.842, 1.472, 22.748], [7.843, 2.841, 24.221], [4.09, 5.431, 16.787], [6.119, 4.42, 18.453], [7.838, 5.281, 24.274], [6.09, 5.608, 22.458], [4.341, 4.237, 20.272], [6.095, 8.136, 22.26], [0.841, 8.09, 24.215], [6.094, 0.36, 22.458], [0.843, 0.031, 24.273], [2.598, 8.415, 20.06], [9.591, 4.136, 23.85], [2.606, 7.075, 18.524], [7.732, 6.973, 20.575], [9.384, 9.672, 18.343], [7.844, 1.473, 22.749], [9.589, 5.608, 22.46], [2.702, 9.865, 18.485], [2.33, 6.96, 15.871], [0.509, 6.206, 16.904], [2.852, 3.046, 16.637], [9.153, 2.098, 14.991], [3.087, 4.509, 12.81], [4.472, 0.737, 13.986], [4.521, 1.619, 16.285], [7.413, 8.27, 14.984], [6.047, 6.318, 15.723], [6.593, 2.725, 16.309], [4.319, 6.997, 20.542], [6.7, 1.614, 14.114], [0.622, 0.452, 14.794], [9.507, 1.684, 18.699], [9.315, 7.976, 16.586], [6.022, 6.977, 18.546], [9.721, 4.338, 15.906]]}, "run_times": ["melt and quench of 2 cells with the learned potential PET-MAD, 64 runs (162 atoms): 2,197 to 5,242 s each on 4 vCPUs (AMD EPYC, Intel Xeon).", "r²SCAN relaxation, 128 runs (162 atoms): 117 to 1,333 s each on 16 vCPUs (AMD EPYC, Intel Xeon).", "HSE06 single point, 4 runs (162 atoms): 443 to 691 s each on 16 vCPUs (AMD EPYC)."]}